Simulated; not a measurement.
{"formula": "BaZnP2O7", "space_group": "P-1", "property": "point defect", "of": {"defect": "interstitial H"}, "method": {"name": "DD-RSH-CAM supercell at one k-point, with the atoms held where r²SCAN left them after a search in PBEsol, and corrected for its size", "program": "VASP 6.6.1, with our DFT code for the band gap and the permittivities, and pydefect 0.10.1 for the correction", "known_error": "Hydrogen's levels were 0.13 eV from measured ones on average in eight semiconductors, though in wide gaps it came out deep where a shallow state is also seen."}, "notes": ["Charges from +1 to −1 were calculated, in a supercell of 88 atoms whose images lie 10.3 Å apart. There, at one mean-value k-point, away from Γ, VASP relaxed eleven defect structures with PBEsol, and then, with r²SCAN, the best at each charge that the defect held. A relaxation stops, often at its first step in the second functional, once it is predicted to gain under 4 meV more in the first or 8 meV in the second, and that gain is counted. One that runs out of steps may have up to 50 meV left. The size correction (after Kumagai and Oba) uses a static permittivity of 7.0 to 10.5 by axis.", "Only its likeliest places were calculated, so a lower one may have been missed. Only the nearest neighbours are listed, so longer bonds may be left out.", "In our tests on nine oxides of Zn, Cd or main-group metals, DD-RSH-CAM's gap was always wider than the measured one, by 0.7 eV on average. So this gap may be too wide, and levels may lie nearer one edge or both than is given.", "The remaining notes are on the crystal's structure and ground state.", "The gap in r²SCAN is typically 20 to 30% too narrow, by our tests."], "values": {"host_band_gap_eV": 8.97, "stable_charges": [1, -1], "transition_levels": [{"charges": "+1/-1", "above_valence_band_eV": 6.23, "below_conduction_band_eV": 2.74}]}, "structure": {"cell": {"a": 5.311, "b": 7.357, "c": 7.595, "alpha": 102.57, "beta": 92.5, "gamma": 94.11}, "sites": [["Ba", "2i", 0.2018, 0.2765, 0.4317], ["Zn", "2i", 0.2007, 0.1119, 0.8946], ["P", "2i", 0.2972, 0.7689, 0.2855], ["P", "2i", 0.2949, 0.6887, 0.8998], ["O", "2i", 0.0677, 0.8857, 0.2974], ["O", "2i", 0.1112, 0.8447, 0.9061], ["O", "2i", 0.2153, 0.5218, 0.7534], ["O", "2i", 0.2702, 0.6275, 0.0901], ["O", "2i", 0.2951, 0.6521, 0.426], ["O", "2i", 0.4315, 0.2311, 0.1031], ["O", "2i", 0.4559, 0.1087, 0.7033]], "relaxed_in": "r²SCAN", "starting_structure": "a measured one from the Crystallography Open Database"}, "ground_state": {"method": "r²SCAN", "program": "our DFT code", "energy_above_hull_meV_per_atom": 0, "magnetic_order": "none"}, "notes_on_the_results": {"notes": ["VASP then ran DD-RSH-CAM on three of the defect's structures and on the perfect cell, with the atoms held. Those are the states that were stable in r²SCAN or might become so, and the hybrid hasn't tested any other charge. The valence-band top is the perfect cell's highest level, moved by r²SCAN's step from its k-point to the true top, and the gap of 9.0 eV is DD-RSH-CAM's by our DFT code. DD-RSH-CAM's share of exact exchange falls from 100% at short range to 35% at long range, which is the inverse of the crystal's electronic permittivity, and is half way between at 0.3 Å.", "As the Fermi level rises through the gap, the defect's charge goes from +1 to −1. (+1/−1) lies 6.23 eV above the valence-band top and 2.74 eV below the conduction-band bottom. It takes more than one electron at once (negative U), and there the charge 0 lies 1.06 eV higher.", "Counting from the valence-band top, the study from r²SCAN's energies, in HSE06's gap of 6.5 eV, has (+1/−1) at 4.43 eV. That puts (+1/−1) 2.08 eV below HSE06's conduction-band bottom.", "At a charge of +1, it has 1 O at 1.05 Å. At a charge of −1, it has 1 Zn at 1.60 Å, and one Zn atom has moved 0.8 Å towards it."]}, "run_times": {"this_property": ["Our DFT code, r²SCAN DFPT permittivity and Born charges with their ground state (22 atoms, 36 k-points, further k-points of its own for the field's response): 19 s on 16 vCPUs (AMD EPYC).", "Our DFT code, RPA@r²SCAN dielectric matrix at one q-point with its ground state (22 atoms, 2 k-points, 1,203 empty bands, 150 eV screening cutoff): 25 s on 16 vCPUs (AMD EPYC).", "Our DFT code, DD-RSH-CAM single point (22 atoms, 24 k-points): 1.7 min on 16 vCPUs (AMD EPYC).", "Our DFT code, DD-RSH-CAM's screened stand-in single point with band energies (22 atoms, 24 k-points, bands at 1 k-point): 2.0 min on 16 vCPUs (AMD EPYC).", "Our DFT code, r²SCAN single point (22 atoms, 36 k-points): 15 s on 4 vCPUs (AMD EPYC).", "Our DFT code, HSE06 single point with band energies (22 atoms, 24 k-points, bands at 1 k-point): 89 s on 16 vCPUs (AMD EPYC).", "Our DFT code, r²SCAN single point with band energies (22 atoms, 72 k-points, bands at 4 k-points): 10 s on 16 vCPUs (AMD EPYC).", "Our DFT code, r²SCAN DFPT Γ-point phonons, permittivity and Born charges with their ground state (22 atoms, 36 k-points, further k-points of its own for the field's response): 50 s on 16 vCPUs (AMD EPYC).", "pydefect, finite-size charge corrections, 13 runs: 2 to 3 s each on 4 vCPUs, summing to 29 s.", "Its runs, timed or not, include those on the perfect crystal, and the semilocal search for the defect's structures."]}}